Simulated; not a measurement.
{"formula": "Y3Ir2PtSn3", "space_group": "P-62m", "property": "relaxed structure and formation energy", "method": {"name": "r²SCAN", "program": "our DFT code", "known_error": "On alloys and other crystals with few anions or none in our tests, it missed measured formation enthalpies by 0.05 eV per atom and volumes by 1.5% on average. Its competing phases and elements may have used any of our builds. Put on one zero, their energies agreed within 0.13 meV per atom in nine of ten, but about one magnetic run in fifty ended in another state."}, "notes": ["A learned potential took the relaxation's first steps, and DFT finished it. No distortion of lower symmetry was looked for, except any that an order of spins or orbitals brings, so the crystal may be unstable against one.", "The values with spin–orbit coupling rest on a further run, with no atom moved. All the others leave it out. In our tests on six compounds, our DFT code and VASP differed by 0.01 eV per atom on average in the coupling's effect on the formation energy.", "The hull is built from a list of measured and predicted phases of these elements, in the same method. Most of those were relaxed by a learned potential and then loosely by DFT, which in a few left the potential's cell as it was.", "In our tests the cohesive energies of 22 transition metals missed by 0.4 eV per atom on average, and a compound carries its elements' errors in proportion.", "The states at the Fermi level are averaged over about 0.1 eV.", "The formation energy is relative to hcp Y (ferromagnetic in r²SCAN, unlike the real metal; the moments lower that metal by about 40 meV per Y atom), fcc Ir, fcc Pt and grey Sn.", "Our list of phases has no other structure of this formula, so none was compared.", "r²SCAN puts grey tin, the reference for Sn, about 0.1 eV per atom too far below white tin, the metal (against the real difference in Mehl et al., arXiv:2010.07168). So a metal's formation energy can be about 0.1 eV too high for each Sn atom, as our fit to measured intermetallics also finds, with a wide scatter. That changes its energy above the hull only where elemental Sn is a competing phase."], "structure": {"cell": {"a": 7.477, "c": 3.95}, "sites": [["Y", "3f", 0.4057, 0, 0], ["Ir", "2d", "1/3", "2/3", 0.5], ["Pt", "1a", 0, 0, 0], ["Sn", "3g", 0.7359, 0, 0.5]], "relaxed_in": "r²SCAN", "before_relaxation": {"source": "a calculated one from the Open Quantum Materials Database", "space_group": "P-62m", "cell": {"a": 7.514, "c": 3.97}, "sites": [["Y", "3f", 0.4068, 0, 0], ["Ir", "2d", "1/3", "2/3", 0.5], ["Pt", "1a", 0, 0, 0], ["Sn", "3g", 0.7363, 0, 0.5]]}}, "values": {"formation_energy_eV_per_atom": -0.982, "energy_above_hull_meV_per_atom": 37, "cohesive_energy_eV_per_atom": 5.66, "band_gap_eV": 0.0, "states_at_fermi_level_per_eV_per_atom": 0.44, "unenhanced_sommerfeld_coefficient_mJ_per_K2_per_mol_of_atoms": 1.04, "density_g_per_cm3": 10.44, "volume_Å3_per_atom": 21.25, "magnetic_order": "none", "formation_energy_with_spin_orbit_eV_per_atom": -0.968, "band_gap_with_spin_orbit_eV": 0.0, "states_at_fermi_level_with_spin_orbit_per_eV_per_atom": 0.43, "dimensions_of_bonding": 3, "is_polar": false, "nearest_neighbours_Å": {"Ir–Sn": 2.79, "Pt–Sn": 2.79, "Y–Ir": 3.01}, "neighbours": {"Y": "4 Ir at 3.01 Å, 1 Pt at 3.03 Å and 6 Sn (2 at 3.16 and 4 at 3.32 Å)", "Ir": "3 Sn at 2.79 Å and 6 Y at 3.01 Å", "Pt": "6 Sn at 2.79 Å and 3 Y at 3.03 Å", "Sn": "2 Ir at 2.79 Å, 2 Pt at 2.79 Å, 6 Y (2 at 3.16 and 4 at 3.32 Å) and 2 Sn at 3.42 Å"}, "shortest_distances_of_other_pairs_Å": {"Y–Y": 3.93, "Ir–Ir": 3.95, "Pt–Pt": 3.95}, "lowest_mixture_of_other_formulas": [{"formula": "Y3IrPt2Sn3", "space_group": "P-62m", "share_of_atoms": 0.5, "formation_energy_eV_per_atom": -1.127, "structure_is_from": "OQMD"}, {"formula": "YIrSn", "space_group": "P-62m", "share_of_atoms": 0.5, "formation_energy_eV_per_atom": -0.91, "structure_is_by_analogy": true}], "energy_above_that_mixture_meV_per_atom": 37}, "notes_on_the_results": {"notes": ["No lower state came from starting with parallel or opposed spins."]}, "run_times": {"relaxation_and_ground_state": ["The learned potential PET-MAD, first guess at the structure, which DFT may not use (9 atoms): 11 s on 4 vCPUs (Intel Xeon).", "Our DFT code, r²SCAN single point, 11 runs: from 9 s (9 atoms, 324 k-points, light settings) to 36 s (18 atoms, 5×5×5 k-mesh, spin-polarised, light settings) on 4 vCPUs (AMD EPYC), summing to 3.2 min.", "Our DFT code, r²SCAN single point (18 atoms, 162 k-points, spin-polarised, light settings): 34 s on 16 vCPUs (AMD EPYC).", "Our DFT code, r²SCAN relaxation (9 atoms, 250 k-points, 4 steps): 23 s on 4 vCPUs (AMD EPYC).", "Our DFT code, r²SCAN single point with band energies (9 atoms, 270 k-points, bands at 128 k-points): 17 s on 16 vCPUs (AMD EPYC).", "Our DFT code, r²SCAN single point with density of states (9 atoms, 128 k-points, 1,024-point k-mesh for the density of states): 25 s on 4 vCPUs (AMD EPYC).", "Our DFT code, r²SCAN+SOC single point with density of states (9 atoms, 128 k-points, 1,024-point k-mesh for the density of states): 28 s on 16 vCPUs (AMD EPYC).", "Together these used 38 vCPU-minutes."]}}